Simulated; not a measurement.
{"step": "SiCl2F* → SiCl2* + F*", "face": "tetragonal MoSi₂(112)", "about": "Part of a network of reactions for the thermal atomic layer deposition of MoSi2 on itself. The slab was cut from the crystal at rev-vdW-DF2's lattice (a = 3.215, c = 7.867 Å), and is 8.3 Å thick, with its lowest 57% of atoms held and Si outermost. In rev-vdW-DF2 it had the lowest surface energy of 19 endings of 9 low-index faces that aren't polar, each in its smallest cell, at chemical potentials midway between those of the film's equilibria with its two neighbouring solids. In rev-vdW-DF2's tests of this slab with Cl, CO and an adatom, a finer k-mesh than the energies' moved an energy of adsorption by up to 0.02 eV (1.8%), a wider cell (where the site was the same) by 0.03 eV (2.3%), and more held layers by 0.09 eV (7.4%), where the percentages are of those energies' mean size. Its outer atoms shift off their symmetric places, in patterns that lie within 0.02 eV a cell of one another. The film is taken to be this form of the crystal, though it may grow in another, or be amorphous.", "method": "Plane-wave PAW DFT in our DFT code. rev-vdW-DF2 made the structures and vibrations, from starts that learned potentials proposed, and r²SCAN+rVV10, optB88-vdW and RPBE are single points on those structures. optB88-vdW is close kin to rev-vdW-DF2, so their agreement shows little, and RPBE has no dispersion, so it binds large fragments too weakly. A star marks what is adsorbed. Each fragment is alone in its cell on a clean face, where a film that grows is crowded and rough. Energies are electronic, with no zero-point energy unless they say so. The slab is Mo24Si60, with its lowest 48 atoms held, in a cell of 1.24 nm² by 25 Å, with a dipole correction. Its k-mesh is 2×2 shifted for structures and 3×3 for energies, which are extrapolated from a Gaussian smearing of 0.2 eV. Each energy had a search for lower electronic states. rev-vdW-DF2's also tested for a magnet, and the other methods have spin only where it found one. Wavenumbers are with the slab held still, so by the reduced mass the stretch of a bond to one of its atoms is too low, by up to about half where that atom is much the lighter. Reactants and products are each at their lowest found, and apart, from runs that aren't among those timed here. Atoms count as bonded within 1.22 times the sum of their covalent radii plus 0.1 Å, and hollows of different stacking aren't told apart.", "search": "The learned potential PET-MAD began 18 scans and 40 guesses with the bonds half made, and refined the lowest, which it also tried at 24 other places. Another learned potential climbed from 32 copies of the lowest tops. DFT tried 3 of the lowest paths, and a lower one may exist. Moves between sites and conformers are taken to be faster than the step. One calculator jumped between all these structures, which is the likely cause of any warning on its trajectory's energy.", "known_errors": ["Against 15 barriers of small molecules on Ru, Rh, Ir and NiAl, derived from measurements (three are those of functionals that match molecular beams, one of them RPBE), the mean absolute error was 0.41 eV (46% of the mean size) in rev-vdW-DF2, 0.50 (55%) in r²SCAN+rVV10, 0.35 (39%) in optB88-vdW and 0.16 (18%) in RPBE. On average rev-vdW-DF2 put the 7 from the gas 0.56 eV (77%) too low, the 5 splittings on the surface 0.29 eV (31%) too low and the 3 recombinations 0.28 eV (22%) too high. In rev-vdW-DF2, 29 differences between them of over 0.2 eV (0.87 on average) were 58% off, and 86% had the right sign. So rev-vdW-DF2 missed our pass mark (0.2 eV and 25%, with differences under 50% off and 85% right in sign). RPBE met it. Trends between faces are barely tested. No measured case had a halogen, a precursor or a large ligand, or was on Mo or a silicide.", "A random 162 steps were searched again on PET-MAD alone, about three times as hard and from another seed. In rev-vdW-DF2 its top was over 0.1 eV lower (about 14% of a typical barrier) in 24, and that much higher in 11. Only 10 of the lower ones were converged saddles that lead to the products, and those were at most 0.5 eV lower.", "As a test of the program alone, VASP made r²SCAN+rVV10 single points on the same structures for 1099 steps of smaller fragments without spin. Its barriers differed from our DFT code's by a mean 0.004 eV (0.6% of their mean size), and by at most 0.03."], "outcome": "The top is a saddle that was converged on DFT's forces, with a negative curvature along its mode. DFT relaxations from its two sides gave the structures before and after it. Those could stop at 0.05 eV/Å, so either may be a shelf and no true minimum.", "top_above_the_reactants_eV": {"rev-vdW-DF2": 0.42, "r²SCAN+rVV10": 0.51, "optB88-vdW": 0.51, "RPBE": 0.74, "range": "0.32 eV, 59% of their mean size (0.09 eV without RPBE)"}, "reaction_energy_eV": {"rev-vdW-DF2": -0.2, "r²SCAN+rVV10": -0.22, "optB88-vdW": -0.13, "RPBE": 0.0, "range": "0.22 eV, 160% of their mean size (0.09 eV without RPBE)", "signs": "too near zero to tell"}, "rates": {"about": "By transition-state theory, at kT/h over the highest in free energy of the top and the two sides, with no tunnelling, diffusion or count of equivalent paths. Where two fragments meet, a constant is per site, and is to be multiplied by both coverages. The adsorbate's atoms vibrate harmonically on a rigid slab, with imaginary modes and those under 50 cm⁻¹ raised to that, which understates the entropy of what is loosely bound.", "°C": [200, 300, 400], "forward": {"rev-vdW-DF2_zero_point_change_to_the_top_eV": -0.03, "rev-vdW-DF2_prefactor_over_the_top_at_300_°C_per_s": "9.1e+11", "log10_rate_constant_per_s": {"rev-vdW-DF2": [7.8, 8.5, 9.1], "r²SCAN+rVV10": [6.8, 7.7, 8.4], "optB88-vdW": [6.8, 7.7, 8.3], "RPBE": [4.3, 5.7, 6.6], "range": [3.5, 2.8, 2.5], "range_without_RPBE": [1.0, 0.8, 0.8]}}, "backward": {"rev-vdW-DF2_zero_point_change_to_the_top_eV": -0.01, "rev-vdW-DF2_prefactor_over_the_top_at_300_°C_per_s": "1.4e+12", "log10_rate_constant_per_s": {"rev-vdW-DF2": [5.7, 6.8, 7.6], "r²SCAN+rVV10": [4.4, 5.8, 6.7], "optB88-vdW": [5.3, 6.5, 7.4], "RPBE": [4.3, 5.7, 6.7], "range": [1.4, 1.1, 0.9], "range_without_RPBE": [1.3, 1.0, 0.9]}}}, "in_rev-vdW-DF2": {"apart": {"SiCl2F*": "Si to 1 Si", "SiCl2*": "Si to 1 Mo and 1 Si", "F*": "F to 1 Si"}, "along_the_path": {"before": {"eV_against_the_top_on_the_structures_mesh": -0.15, "parting_F1–Si2_Å": 1.62, "bonded": "Si to 1 Mo and 1 Si; Cl to 1 Si"}, "top": {"eV_against_the_top_on_the_structures_mesh": 0.0, "parting_F1–Si2_Å": 1.8, "bonded": "F to 1 Si; Si to 1 Mo and 2 Si"}, "after": {"eV_against_the_top_on_the_structures_mesh": -0.55, "parting_F1–Si2_Å": 3.02, "bonded": "F to 1 Si; Si to 1 Mo and 1 Si"}}, "at_the_top": {"bonds_to_the_slab_Å": {"F1–Si(s)": [1.98], "Si2–Mo(s)": [2.49], "Si2–Si(s)": [2.76, 2.82]}, "own_bonds_Å": {"F1–Si2": 1.8, "Si2–Cl3": 2.09, "Si2–Cl4": 2.08}, "bader_charge_e": -0.54, "bader_charges_e": {"F1": -0.89, "Si2": 1.82, "Cl3": -0.73, "Cl4": -0.73}, "work_function_eV": {"clean": 4.58, "with_it": 4.93}, "d_band_centre_of_the_bonded_atoms_when_clean_eV": -0.28, "largest_move_of_a_slab_atom_Å": 0.25, "wavenumbers_cm-1": "41 45 69 117 126 161 196 232 293 467 491 509", "structure_Å": "F1 0.00 0.00 1.84; Si2 -1.30 -1.18 1.43; Cl3 -0.53 -2.74 2.60; Cl4 -2.80 -0.35 2.61; Si(s) 0.70 0.21 0.00; Mo(s) -1.31 -1.18 -1.06; Si(s) -2.85 -2.98 0.02"}}, "doubts": ["Some of these results are doubtful; see the notes after them."], "notes_on_the_results": {"doubts": ["On a rigid slab the saddle has no imaginary mode, so its lowest one is left out of the rates."]}, "run_times": ["a search for a fragment's poses with the learned potential PET-MAD (88 atoms): 504 s on 16 vCPUs (AMD EPYC).", "a search for a step's saddles with the learned potential PET-MAD (88 atoms): 837 s on 16 vCPUs (AMD EPYC).", "rev-vdW-DF2 search for a saddle and its ends in our DFT code, with the learned potential PET-MAD choosing the steps, 2 runs (88 atoms): 354 to 428 s each on 16 vCPUs (AMD EPYC).", "rev-vdW-DF2 relaxation of a slab in our DFT code (84 atoms): 23 s on 16 vCPUs (AMD EPYC).", "rev-vdW-DF2 single point on a slab in our DFT code, with a search for lower electronic states, 3 runs (84 to 88 atoms): 16 to 228 s each on 16 vCPUs (AMD EPYC).", "r²SCAN+rVV10 single point on a slab in our DFT code, with a search for lower electronic states, 2 runs (84 to 88 atoms): 92 to 144 s each on 16 vCPUs (AMD EPYC).", "optB88-vdW single point on a slab in our DFT code, with a search for lower electronic states, 2 runs (84 to 88 atoms): 29 to 58 s each on 16 vCPUs (AMD EPYC).", "RPBE single point on a slab in our DFT code, with a search for lower electronic states, 2 runs (84 to 88 atoms): 35 to 41 s each on 16 vCPUs (AMD EPYC).", "searches for saddles and their ends with a learned potential, and not DFT (88 atoms): 21 s on one shared H100.", "rev-vdW-DF2 force constants of an adsorbate by finite differences in our DFT code (88 atoms): 283 s on 16 vCPUs (AMD EPYC)."]}